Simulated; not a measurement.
{"formula": "Tl2CO3", "space_group": "C2/m", "property": "Seebeck coefficient against doping and temperature", "of": {"carriers": "holes"}, "method": {"name": "Boltzmann equation at a constant relaxation time, on r²SCAN's bands with spin–orbit coupling and without rVV10", "program": "The DFT code and BoltzTraP2 26.3.1", "known_error": "In our only tests with gaps over 1 eV in r²SCAN, on three oxides and TiCoSb, whose gaps reach 2.2 eV, it fell short of all 14 measured coefficients, typically by a third."}, "notes": ["BoltzTraP2 interpolated the bands from 579 k-points that symmetry leaves distinct, and misses further points near the edges by about 1 meV.", "Each mass is that of one parabolic band with as many holes and the same conductivity or Seebeck coefficient.", "The values without an axis are for grains of all orientations side by side. In so low a symmetry the axes are the conductivity's principal ones, which are found anew at each doping and temperature.", "While one sign of carrier conducts, the coefficient depends on how the relaxation time changes with energy, and not on its length. The second set of values has scattering in proportion to the density of states, which in doped crystals missed measurements by more, nearly always falling short, and sometimes had the wrong sign.", "Doping only moves the Fermi level in the static crystal's bands, which is crude at 10²¹ per cm³. Phonon drag and polarons are left out, and whether the crystal can be so doped or so heated isn't calculated.", "The remaining notes are on the crystal's structure and ground state.", "The gap in r²SCAN+rVV10 is typically 20 to 30% too narrow, by our tests.", "With spin–orbit coupling a gap in r²SCAN+rVV10 is usually too narrow, so it needn't be nearer the real one than the gap without."], "caution": "Some of these results are doubtful; see the notes after them.", "values": {"net_doping_per_cm3": [1e+18, 1e+19, 1e+20, 1e+21], "seebeck_coefficient_microvolt_per_K": {"300 K": [645, 448, 255, 90], "600 K": [736, 537, 340, 156], "900 K": [782, 584, 386, 194]}, "seebeck_coefficient_with_scattering_by_density_of_states_microvolt_per_K": {"300 K": [576, 378, 189, 45], "600 K": [675, 477, 282, 107], "900 K": [731, 533, 336, 149]}, "seebeck_coefficient_by_axis_microvolt_per_K": {"best conducting": {"300 K": [648, 450, 258, 89], "600 K": [729, 531, 334, 158], "900 K": [786, 587, 390, 198]}, "second": {"300 K": [647, 449, 256, 86], "600 K": [737, 539, 342, 144], "900 K": [771, 572, 374, 180]}, "third": {"300 K": [632, 434, 244, 109], "600 K": [750, 552, 357, 180], "900 K": [802, 603, 406, 214]}}, "conductivity_over_relaxation_time_1e18_per_ohm_m_s": {"300 K": [0.022, 0.22, 2.1, 17], "600 K": [0.016, 0.16, 1.6, 14], "900 K": [0.013, 0.13, 1.2, 11]}, "conductivity_over_relaxation_time_by_axis_1e18_per_ohm_m_s": {"best conducting": {"300 K": [0.029, 0.29, 2.8, 22], "600 K": [0.021, 0.21, 2.0, 17], "900 K": [0.016, 0.16, 1.6, 14]}, "second": {"300 K": [0.028, 0.28, 2.7, 21], "600 K": [0.02, 0.2, 2.0, 17], "900 K": [0.016, 0.15, 1.5, 13]}, "third": {"300 K": [0.0096, 0.096, 0.9, 6.4], "600 K": [0.0071, 0.07, 0.69, 6.2], "900 K": [0.006, 0.06, 0.6, 5.6]}}, "fermi_level_below_the_valence_band_top_eV": {"300 K": [-0.13, -0.07, -0.01, 0.09], "600 K": [-0.33, -0.21, -0.08, 0.06], "900 K": [-0.54, -0.37, -0.18, 0.01]}, "conductivity_mass_in_electron_masses": {"300 K": [1.3, 1.3, 1.3, 1.7], "600 K": [1.8, 1.8, 1.8, 2.1], "900 K": [2.2, 2.2, 2.3, 2.5]}, "seebeck_mass_in_electron_masses": {"300 K": [3.2, 3.2, 3.3, 3.2], "600 K": [3.3, 3.3, 3.3, 3.2], "900 K": [3.1, 3.1, 3.1, 3.0]}, "highest_power_factor_over_relaxation_time_1e10_W_per_m_K2_s": {"300 K": 18, "600 K": 33, "900 K": 42}, "doping_at_that_power_factor_per_cm3": {"300 K": 4e+20, "600 K": 8e+20, "900 K": 1e+21}, "seebeck_coefficient_at_that_power_factor_microvolt_per_K": {"300 K": 158, "600 K": 173, "900 K": 194}, "gap_of_these_bands_eV": 2.95}, "structure": {"cell": {"a": 12.233, "b": 5.34, "c": 7.462, "beta": 122.83}, "sites": [["Tl", "4i", 0.0825, 0, 0.3056], ["Tl", "4i", 0.3652, 0, 0.2401], ["C", "4i", 0.3386, 0, 0.8064], ["O", "4i", 0.3333, 0, 0.6302], ["O", "8j", 0.1582, 0.2906, 0.103]], "relaxed_in": "r²SCAN+rVV10", "starting_structure": "a calculated one from the Materials Project"}, "ground_state": {"method": "r²SCAN+rVV10", "program": "dft", "energy_above_hull_meV_per_atom": 0, "magnetic_order": "none"}, "notes_on_the_results": {"notes": ["The bands have a gap of 2.95 eV, against a gap of 3.08 eV without spin–orbit coupling.", "Within 0.3 eV of their top, the valence bands have maxima at a point near k = (0.56, 0.35, −0.5) (4 valleys). Here k is in the reciprocal axes of the conventional cell. Valleys with a barrier of under 15 meV between them count as one.", "The highest power factor is sought among the dopings of 10¹⁷ to 10²¹ per cm³ that give the coefficient the carriers' own sign, and leave the Fermi level within 0.5 eV of the gap. At 900 K it is still rising at one of those limits."]}, "run_times": {"this_property": ["r²SCAN single point, 2 runs (12 atoms): 6 s (45 k-points) and 13 s (192 k-points) on 4 vCPUs (AMD EPYC).", "r²SCAN single point with band energies, 3 runs (12 atoms, 45 k-points): from 10 s (bands at 38 k-points) to 19 s (bands at 79 k-points) on 4 vCPUs (AMD EPYC), summing to 39 s.", "r²SCAN+SOC single point with band energies, 3 runs (12 atoms, 45 k-points): from 16 s (bands at 57 k-points) to 69 s (bands at 299 k-points) on 16 vCPUs (Intel Xeon), summing to 2.3 min.", "BoltzTraP2, band interpolation and Boltzmann transport (12 atoms, 8 bands, 579 irreducible k-points): 7 s on 4 vCPUs (Intel Xeon).", "BoltzTraP2, band interpolation and search for valleys (12 atoms, 8 bands, 579 irreducible k-points): 4 s on 4 vCPUs (Intel Xeon).", "Together these used 42 vCPU-minutes."]}}